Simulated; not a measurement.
{"formula": "SrPd4Sn2", "space_group": "I4/mcm", "property": "optical response and colour of a metal", "method": {"name": "r²SCAN", "program": "dft", "known_error": "In our tests on 21 metals, its reflectance near 633 nm missed the measured one by 4 percentage points in the median, but by 19 to 28 in copper, TiN and AuAl₂, and in an earlier test by 38 in VN."}, "notes": ["The spectrum is that of independent particles, without local fields or spin–orbit coupling. The free electrons' damping isn't calculated, but taken as 0.1 eV. The transitions between bands are smeared by 0.1 eV, and their lifetimes, which would smooth peaks and dips, are left out.", "A reflectance is a flat surface's at normal incidence, and the colour is that of its mirror reflection in daylight. They and ε are means over polarisations. The film is free-standing and has that mean ε, and the sunlight is AM1.5G. The sphere is far smaller than the wavelength, and a value for a range is a mean over photon energy. The dip is the lowest clear local minimum from 390 to 750 nm, and its place is only rough.", "The lowest plasmon is taken as the first energy at which ε₁ rises through zero with an ε₂ under 2, or under 5 if that zero is sharp. The strongest peak of energy loss can lie far higher. Over 8 eV ε₁ often grazes zero, so the plasmon can be many eV wide, and another zero could have counted. Its energy hasn't been tested against measurement."], "values": {"unscreened_plasma_energy_of_free_electrons_eV": 4.24, "least_unscreened_plasma_energy_over_polarisations_eV": 3.78, "polarisation_of_plasmon_and_onset": "along c", "lowest_plasmon_eV": 9.27, "interband_onset_eV": null, "reflectance_percent": {"450 nm": 34, "550 nm": 49, "633 nm": 57, "650 nm": 58}, "permittivity_at_633_nm": {"ε1": -5.6, "ε2": 11}, "dip_in_reflectance": {"wavelength_nm": 450, "reflectance_percent": 34}, "interband_ε2": {"0.5 eV": 61, "0.75 eV": 48, "1 eV": 29, "1.25 eV": 17, "1.5 eV": 13, "2 eV": 10, "3 eV": 8.5, "5 eV": 5.3}, "plasmonic_quality_−ε1/ε2_at_633_nm": 0.5, "colour_CIELAB": {"L*": 75, "a*": 3, "b*": 17, "C*": 17}, "sunlight_absorbed_by_an_opaque_piece_percent": 40, "daylight_through_a_10_nm_film_percent": 44, "width_of_hyperbolic_range_eV": 0.0, "absorption_of_a_small_sphere_in_water_um2_per_um3": {"400 to 700 nm": 26, "700 to 1350 nm": 6.7}, "mean_interband_ε2_from_800_to_2500_nm": 32}, "structure": {"cell": {"a": 8.169, "c": 8.482}, "sites": [["Sr", "4a", 0, 0, 0.25], ["Pd", "16l", 0.146, 0.646, 0.163], ["Sn", "8h", 0.3485, 0.8485, 0]], "relaxed_in": "r²SCAN", "starting_structure": "a calculated one, made by putting other elements into a structure from the Materials Project or the Crystallography Open Database and relaxing it with the learned potential PET-OMat"}, "ground_state": {"method": "r²SCAN", "program": "dft", "energy_above_hull_meV_per_atom": 0, "magnetic_order": "none"}, "notes_on_the_results": {"notes": ["The free electrons' plasma energy is 4.24 eV (3.8 across c and 5.0 along c). The plasmon is given for light polarised along c, where the crystal conducts best. That polarisation's ε₁ first rises through zero at 2.58 eV, but with an ε₂ of 5.8 that is too damped to count as a plasmon. The lowest zero that is sharp, or has little loss, is the plasmon at 9.27 eV.", "Up to 8 eV, the mean ε₂ of the transitions between bands has a local peak of 10 at 3.3 eV. For light polarised along c, the ε₂ of the transitions between bands is already over 1 at 0.3 eV, the lowest energy that is looked at, so no onset is given. A clear window, in which it stays under 1 just above the plasmon, is looked for only where the plasmon lies under 5 eV.", "Between 0.5 and 5 eV, a small sphere of it in water absorbs with its most prominent peak at 2.46 eV, where its cross-section for each volume is 34 μm² per μm³ and ε is −1.2 + 6.2i. By 5 eV that cross-section has risen further, to 72. The sphere's plasmon needs ε₁ near −3.5 and a small ε₂.", "From 4.72 eV to 5.83 eV, ε₁ is negative for one polarisation and positive for another, and that is the widest of several such stretches. But to count as hyperbolic it has to be larger in size than ε₂ in both, and no such range is 0.05 eV wide. Within that stretch it comes nearest at 5.56 eV, where ε is 0.49 + 5.3i across c and −0.60 + 4.7i along c."]}, "run_times": {"this_property": ["r²SCAN single point with independent-particle optics (14 atoms, 6×6×6 k-mesh, 243 bands, k·p interpolation between the k-points): 2.6 min on 4 vCPUs (AMD EPYC)."]}}